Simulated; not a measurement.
{"formula": "NaCa2Cl5", "space_group": "Cmcm", "property": "relaxed structure and formation energy", "method": {"name": "r²SCAN+rVV10", "program": "dft", "known_error": "On compounds with a large volume per atom in our tests, it missed measured formation enthalpies by 0.06 eV per atom and volumes by 1.7% on average. Its competing phases and elements may have used any of our builds. Put on one zero, their energies agreed within 0.13 meV per atom in nine of ten, but about one magnetic run in fifty ended in another state."}, "notes": ["A learned potential took the relaxation's first steps, and DFT finished it. No distortion of lower symmetry was looked for, except any that an order of spins or orbitals brings, so the crystal may be unstable against one.", "The hull is built from a list of measured and predicted phases of these elements, in the same method. Most of those were relaxed by a learned potential and then loosely by DFT, which in a few left the potential's cell as it was.", "A label such as Cl1 counts that element's sites, in the structure's order.", "The formation energy is relative to bcc Na, fcc Ca and Cl₂ molecules.", "Our list of phases has no other structure of this formula, so none was compared.", "The gap of a halide in r²SCAN+rVV10 is typically 25 to 35% too narrow, by our tests."], "values": {"formation_energy_eV_per_atom": -2.592, "energy_above_hull_meV_per_atom": 51, "cohesive_energy_eV_per_atom": 4.11, "band_gap_eV": 5.89, "gap_is_direct": true, "least_direct_gap_eV": 5.89, "density_g_per_cm3": 1.97, "volume_Å3_per_atom": 29.58, "magnetic_order": "none", "dimensions_of_bonding": 3, "is_polar": false, "nearest_neighbours_Å": {"Ca–Cl": 2.65, "Na–Cl": 2.7}, "neighbours": {"Na": "6 Cl (2 at 2.70, 2 at 2.82 and 2 at 2.94 Å)", "Ca": "6 Cl at 2.65 to 2.84 Å [CaCl₆ octahedron, angles 80 to 101°]", "Cl1": "2 Ca at 2.77 Å and 2 Na at 2.82 Å", "Cl2": "2 Ca at 2.65 and 2.68 Å and 1 Na at 2.70 Å", "Cl3": "3 Ca (2 at 2.74 and 1 at 2.84 Å) and 1 Na at 2.94 Å"}, "lowest_mixture_of_other_formulas": [{"formula": "CaCl2", "space_group": "Pbca", "share_of_atoms": 0.75, "formation_energy_eV_per_atom": -2.808, "structure_is_by_analogy": true}, {"formula": "NaCl", "space_group": "Fm-3m", "share_of_atoms": 0.25, "formation_energy_eV_per_atom": -2.147, "structure_is_from": "the Materials Project"}], "energy_above_that_mixture_meV_per_atom": 51}, "structure": {"cell": {"a": 5.367, "b": 13.18, "c": 13.382}, "sites": [["Na", "4c", 0, 0.2076, 0.25], ["Ca", "8f", 0, 0.1403, 0.5612], ["Cl", "4c", 0, 0.7739, 0.25], ["Cl", "8f", 0, 0.052, 0.1192], ["Cl", "8f", 0, 0.318, 0.0589]], "relaxed_in": "r²SCAN+rVV10", "before_relaxation": {"source": "a calculated one from the Alexandria database", "space_group": "Cmcm", "cell": {"a": 5.403, "b": 13.578, "c": 13.599}, "sites": [["Na", "4c", 0, 0.2027, 0.25], ["Ca", "8f", 0, 0.1391, 0.561], ["Cl", "4c", 0, 0.7792, 0.25], ["Cl", "8f", 0, 0.0497, 0.1173], ["Cl", "8f", 0, 0.3132, 0.0594]]}}, "notes_on_the_results": {"notes": ["Through its 6 Cl, Na shares edges with 6 Ca, and corners with 2 Na (Na–Cl–Na 144°) and 2 Ca. Through its 6 Cl, Ca shares edges with 3 Na and 3 Ca, and corners with 1 Na and 3 Ca (Ca–Cl–Ca 132 to 157°).", "The CaCl₂ in the mixture lies 10 meV per atom below a measured form, which is in space group Pnnm (COD 1011280).", "The relaxed crystal is itself among the listed phases, one from Alexandria.", "No moments survive from a start with parallel spins.", "The band gap is direct, at Γ."]}, "run_times": {"relaxation_and_ground_state": ["The learned potential PET-MAD, first guess at the structure, which DFT may not use (16 atoms): 10 s on 4 vCPUs (AMD EPYC).", "r²SCAN+rVV10 single point (16 atoms, 24 k-points, spin-polarised): 21 s on 4 vCPUs (Intel Xeon 6975P-C).", "r²SCAN+rVV10 single point (16 atoms, 80 k-points): 5 s on 16 vCPUs (AMD EPYC).", "r²SCAN+rVV10 relaxation (16 atoms, 24 k-points, 5 steps): 16 s on 4 vCPUs (AMD EPYC 9R45).", "r²SCAN+rVV10 single point with band energies, 2 runs (16 atoms, 24 k-points): 17 s (bands at 5 k-points) and 48 s (bands at 54 k-points) on 4 vCPUs (Intel Xeon).", "Together these used 8.8 vCPU-minutes."]}}